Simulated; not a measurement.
{"material": "amorphous Ti₀.₆Be₀.₄O₁.₆ on monolayer WS₂", "family": "amorphous insulators on monolayer channels", "design": {"channel": "WS2", "host": "Ti", "guest": "Be", "share": 0.4, "nitrogen": 0}, "what": "one cell of amorphous Ti₀.₆Be₀.₄O₁.₆", "formula": "Be18Ti27O72", "method": "Quenched from the melt with the learned potential PET-MAD, which also gave the vibrations, and relaxed with its cell in r²SCAN (our DFT code). The gap with vibrations is from one snapshot, so its difference from the gap at rest is noisy. A gap is at Γ. It passes over one filled level for every 20 anions, and up to as many empty ones that are spread over fewer than ten atoms. The optical permittivity is from r²SCAN in VASP.", "check_against_measurements": {"summary": "This method failed its check, against 20 barriers for holes by photoemission on MoS₂ and WS₂ of one or more layers. A change of insulator was 1.31 eV off (root mean square), where 0.5 was allowed and predicting no change gives 1.28. The values were 1.0 eV off, and the worst, one each of TiO₂ and ZnO, 2.5 eV. Three changes of channel on silica were 0.95 eV off, against 0.57. Six conduction edges by internal photoemission were from 0.4 eV too low to 1.4 eV too high. These figures are from before hydrogen was tethered to the anions in the melt. The channel's gap, which the barrier for electrons subtracts, is unchecked, as are the density, the permittivity and the bonds.", "properties": {}}, "caveats": ["By our own rule, a cell is partly crystallised if its cations' strongest Bragg peak is over half a perfect crystal's. Glassy ones have 0.15 to 0.4 of it, and some lie between.", "The hybrid's gaps of these glasses can miss those of real films by about 2 eV either way. Silica's is 9.9 eV against a measured 8.9 (Afanas'ev and Stesmans, 2000)."], "quench_ps": 15.0, "partly_crystallised": false, "density_g_cm3": 3.125, "optical_permittivity_zz": 4.086, "gap_ev": {"r2scan": 3.46, "hse06": 4.691, "dielectric_dependent_pbe0": 5.408, "dielectric_dependent_pbe0_with_vibrations": 5.027}, "cations": {"Be": {"anions_around": 3.667, "median_bond_angstrom": 1.614}, "Ti": {"anions_around": 5.222, "median_bond_angstrom": 1.91}}, "largest_force_left_ev_angstrom": 0.04, "structure_from_learned_potential": {"lattice_angstrom": [[11.168, 0.0, 0.0], [0.0, 11.168, 0.0], [0.0, 0.0, 11.168]], "sites_fractional": [["O", 0.4402, 0.3348, 0.7898], ["Be", 0.4567, 0.4271, 0.6717], ["O", 0.4205, 0.1525, 0.9351], ["O", 0.8426, 0.7181, 0.8197], ["Be", 0.1577, 0.8743, 0.6391], ["O", 0.2785, 0.1418, 0.3174], ["Be", 0.8072, 0.9028, 0.5025], ["O", 0.2383, 0.925, 0.9039], ["O", 0.7584, 0.0266, 0.4515], ["Be", 0.7594, 0.5714, 0.1849], ["O", 0.3297, 0.7037, 0.8826], ["O", 0.8228, 0.9914, 0.0847], ["O", 0.9024, 0.6571, 0.5786], ["O", 0.8955, 0.8348, 0.4095], ["O", 0.2268, 0.4264, 0.9018], ["O", 0.5133, 0.9097, 0.5436], ["O", 0.3011, 0.9958, 0.1177], ["O", 0.8066, 0.6557, 0.2978], ["Ti", 0.5839, 0.4204, 0.8721], ["Ti", 0.7881, 0.28, 0.1821], ["O", 0.2998, 0.1388, 0.7455], ["O", 0.8641, 0.2325, 0.3209], ["O", 0.4441, 0.1978, 0.1631], ["O", 0.4771, 0.2227, 0.3741], ["O", 0.7, 0.8, 0.4915], ["Be", 0.029, 0.1734, 0.0733], ["Ti", 0.2217, 0.15, 0.6129], ["O", 0.0559, 0.0216, 0.0656], ["Be", 0.3478, 0.4374, 0.8285], ["Be", 0.5468, 0.282, 0.4694], ["O", 0.6848, 0.2755, 0.4941], ["Ti", 0.9808, 0.3558, 0.6073], ["O", 0.4512, 0.4572, 0.2835], ["Be", 0.5345, 0.1425, 0.2681], ["Ti", 0.4955, 0.6095, 0.226], ["O", 0.5392, 0.976, 0.03], ["O", 0.5046, 0.3728, 0.5569], ["Ti", 0.1254, 0.5147, 0.3503], ["O", 0.7615, 0.4298, 0.1941], ["Ti", 0.3592, 0.3274, 0.2523], ["O", 0.6986, 0.1356, 0.9366], ["O", 0.965, 0.0316, 0.8429], ["O", 0.3021, 0.384, 0.1105], ["Ti", 0.8079, 0.1713, 0.4745], ["O", 0.2286, 0.3078, 0.5637], ["Ti", 0.5796, 0.8762, 0.3756], ["O", 0.0347, 0.4399, 0.4743], ["Ti", 0.2847, 0.5867, 0.0014], ["O", 0.3458, 0.0744, 0.5289], ["Ti", 0.0006, 0.6876, 0.1152], ["Ti", 0.3799, 0.9999, 0.9788], ["O", 0.0138, 0.8033, 0.9954], ["O", 0.1328, 0.6085, 0.0494], ["O", 0.0736, 0.8276, 0.7586], ["O", 0.1369, 0.9361, 0.3199], ["Ti", 0.4251, 0.9756, 0.6478], ["Ti", 0.1886, 0.052, 0.2214], ["O", 0.687, 0.9578, 0.7884], ["O", 0.5745, 0.5049, 0.7118], ["O", 0.6581, 0.1719, 0.1904], ["O", 0.7042, 0.8718, 0.2549], ["O", 0.7106, 0.8126, 0.0137], ["Ti", 0.0774, 0.9236, 0.9145], ["Ti", 0.2151, 0.4665, 0.5929], ["O", 0.4977, 0.0128, 0.3272], ["O", 0.3684, 0.6407, 0.1255], ["O", 0.1095, 0.0206, 0.6201], ["Ti", 0.749, 0.6654, 0.9387], ["O", 0.1042, 0.8, 0.5292], ["O", 0.0873, 0.4515, 0.7026], ["Be", 0.8043, 0.3988, 0.8081], ["Ti", 0.7852, 0.6654, 0.4614], ["Be", 0.7226, 0.9033, 0.1207], ["O", 0.0785, 0.6641, 0.2829], ["O", 0.5857, 0.7105, 0.8675], ["O", 0.7293, 0.5028, 0.8882], ["O", 0.0033, 0.4206, 0.252], ["O", 0.5851, 0.3337, 0.0106], ["O", 0.5051, 0.741, 0.3289], ["Be", 0.2234, 0.3376, 0.0133], ["Ti", 0.5559, 0.1815, 0.0455], ["Be", 0.3933, 0.1014, 0.3944], ["Ti", 0.0729, 0.3377, 0.8472], ["O", 0.2072, 0.3698, 0.3265], ["O", 0.6919, 0.5357, 0.4889], ["O", 0.4409, 0.5193, 0.9121], ["Ti", 0.6652, 0.4255, 0.6006], ["O", 0.0491, 0.2278, 0.7191], ["O", 0.0768, 0.1851, 0.2118], ["O", 0.2946, 0.8691, 0.6772], ["O", 0.1179, 0.2514, 0.9871], ["O", 0.8368, 0.411, 0.6555], ["O", 0.2282, 0.5674, 0.4646], ["O", 0.5278, 0.1201, 0.7183], ["Be", 0.4612, 0.6513, 0.8695], ["Be", 0.8111, 0.1066, 0.0157], ["Be", 0.4227, 0.1944, 0.794], ["Ti", 0.0331, 0.2903, 0.3303], ["O", 0.4453, 0.908, 0.8325], ["O", 0.8581, 0.6208, 0.0715], ["O", 0.6851, 0.3105, 0.7791], ["O", 0.9773, 0.2169, 0.5031], ["O", 0.9271, 0.3753, 0.8712], ["O", 0.8146, 0.1424, 0.6589], ["O", 0.6264, 0.6068, 0.1386], ["Be", 0.8287, 0.8036, 0.2821], ["Be", 0.9462, 0.94, 0.1115], ["O", 0.8823, 0.9146, 0.6298], ["O", 0.8884, 0.2128, 0.0638], ["Be", 0.3151, 0.8341, 0.8156], ["Ti", 0.6026, 0.8795, 0.8969], ["Ti", 0.6823, 0.1279, 0.7705], ["Ti", 0.934, 0.7696, 0.6911], ["Ti", 0.9621, 0.063, 0.6895], ["Ti", 0.0567, 0.8096, 0.38], ["O", 0.9449, 0.8294, 0.1989], ["O", 0.3345, 0.499, 0.6947]]}, "structure_after_r2scan": {"lattice_angstrom": [[11.153, -0.058, 0.222], [-0.058, 11.003, 0.039], [0.222, 0.039, 11.29]], "sites_fractional": [["O", 0.4371, 0.3383, 0.7839], ["Be", 0.4577, 0.4329, 0.6669], ["O", 0.4165, 0.1582, 0.9328], ["O", 0.8339, 0.7216, 0.838], ["Be", 0.1565, 0.8745, 0.6388], ["O", 0.2793, 0.1439, 0.3172], ["Be", 0.8052, 0.8986, 0.5061], ["O", 0.2318, 0.9305, 0.8994], ["O", 0.7642, 0.0253, 0.4578], ["Be", 0.7638, 0.5643, 0.1889], ["O", 0.3217, 0.7039, 0.8896], ["O", 0.8204, 0.9929, 0.0829], ["O", 0.8938, 0.6608, 0.5897], ["O", 0.8956, 0.8294, 0.4122], ["O", 0.225, 0.429, 0.901], ["O", 0.5108, 0.9099, 0.5428], ["O", 0.2956, 0.9916, 0.1133], ["O", 0.808, 0.6528, 0.2979], ["Ti", 0.5786, 0.4224, 0.8662], ["Ti", 0.7917, 0.2683, 0.183], ["O", 0.2991, 0.1392, 0.745], ["O", 0.8697, 0.2156, 0.3147], ["O", 0.4433, 0.1932, 0.1611], ["O", 0.4793, 0.2237, 0.3704], ["O", 0.6957, 0.7949, 0.492], ["Be", 0.0317, 0.171, 0.0669], ["Ti", 0.2199, 0.1569, 0.6172], ["O", 0.0524, 0.018, 0.0631], ["Be", 0.345, 0.4436, 0.8231], ["Be", 0.5484, 0.2829, 0.4646], ["O", 0.6859, 0.2695, 0.492], ["Ti", 0.9878, 0.367, 0.6104], ["O", 0.4512, 0.4532, 0.2745], ["Be", 0.5335, 0.1403, 0.2645], ["Ti", 0.4975, 0.6069, 0.2203], ["O", 0.5312, 0.9817, 0.0236], ["O", 0.5072, 0.3729, 0.5551], ["Ti", 0.1355, 0.522, 0.3552], ["O", 0.7652, 0.421, 0.1985], ["Ti", 0.3568, 0.3221, 0.2459], ["O", 0.7037, 0.1388, 0.9312], ["O", 0.9547, 0.032, 0.8514], ["O", 0.2987, 0.3802, 0.1056], ["Ti", 0.8146, 0.1728, 0.4733], ["O", 0.2343, 0.317, 0.5647], ["Ti", 0.5766, 0.8718, 0.3777], ["O", 0.0536, 0.4736, 0.4952], ["Ti", 0.2822, 0.5785, 0.0094], ["O", 0.3448, 0.077, 0.5298], ["Ti", 0.0004, 0.684, 0.1214], ["Ti", 0.3738, 0.0028, 0.9717], ["O", 0.0307, 0.7844, 0.9934], ["O", 0.1333, 0.5908, 0.0712], ["O", 0.0632, 0.8345, 0.7553], ["O", 0.1245, 0.9487, 0.3207], ["Ti", 0.4213, 0.9789, 0.6475], ["Ti", 0.1897, 0.0572, 0.2193], ["O", 0.6871, 0.957, 0.7893], ["O", 0.5776, 0.5085, 0.7063], ["O", 0.6555, 0.1674, 0.1828], ["O", 0.7068, 0.8719, 0.2601], ["O", 0.6991, 0.815, 0.0212], ["Ti", 0.0719, 0.92, 0.9169], ["Ti", 0.222, 0.4784, 0.589], ["O", 0.4957, 0.0092, 0.327], ["O", 0.3736, 0.6376, 0.1243], ["O", 0.1087, 0.0227, 0.6185], ["Ti", 0.7389, 0.6595, 0.9594], ["O", 0.1156, 0.7993, 0.5265], ["O", 0.0935, 0.4548, 0.7095], ["Be", 0.803, 0.4005, 0.8058], ["Ti", 0.7892, 0.664, 0.4633], ["Be", 0.7237, 0.9018, 0.1259], ["O", 0.0828, 0.6707, 0.2895], ["O", 0.5791, 0.7095, 0.8776], ["O", 0.7258, 0.502, 0.8868], ["O", 0.9984, 0.4306, 0.278], ["O", 0.5771, 0.3334, 0.002], ["O", 0.5049, 0.7348, 0.3274], ["Be", 0.2243, 0.3334, 0.0063], ["Ti", 0.5557, 0.1779, 0.0404], ["Be", 0.3922, 0.1022, 0.3952], ["Ti", 0.0723, 0.337, 0.8434], ["O", 0.2037, 0.3662, 0.3256], ["O", 0.7021, 0.5268, 0.4855], ["O", 0.437, 0.5189, 0.9097], ["Ti", 0.6677, 0.4199, 0.6008], ["O", 0.0526, 0.228, 0.7123], ["O", 0.0831, 0.1905, 0.1993], ["O", 0.2915, 0.8687, 0.6809], ["O", 0.1214, 0.2447, 0.9765], ["O", 0.8401, 0.4155, 0.656], ["O", 0.256, 0.5645, 0.4505], ["O", 0.5283, 0.1189, 0.7179], ["Be", 0.4533, 0.6544, 0.8743], ["Be", 0.8177, 0.1049, 0.0028], ["Be", 0.4218, 0.1966, 0.7913], ["Ti", 0.0397, 0.2899, 0.3268], ["O", 0.4421, 0.9076, 0.8325], ["O", 0.8592, 0.6164, 0.0734], ["O", 0.6827, 0.3115, 0.7723], ["O", 0.983, 0.2414, 0.4919], ["O", 0.9237, 0.3698, 0.8662], ["O", 0.823, 0.1439, 0.658], ["O", 0.6345, 0.602, 0.1315], ["Be", 0.83, 0.8013, 0.2846], ["Be", 0.9409, 0.9489, 0.1205], ["O", 0.8757, 0.9117, 0.6322], ["O", 0.8926, 0.211, 0.0593], ["Be", 0.3116, 0.8336, 0.8177], ["Ti", 0.5991, 0.8781, 0.9002], ["Ti", 0.6836, 0.1277, 0.767], ["Ti", 0.92, 0.7677, 0.7048], ["Ti", 0.96, 0.0529, 0.6962], ["Ti", 0.0598, 0.8122, 0.3859], ["O", 0.9413, 0.8304, 0.1947], ["O", 0.3376, 0.5086, 0.693]]}, "run_times": ["r²SCAN and HSE06 on the channel in our DFT code, 2 runs (3 to 12 atoms): 22 to 28 s each on 16 vCPUs (AMD EPYC, Intel Xeon).", "melt, quench and vibrations of the glass with PET-MAD, 6 runs (117 atoms): 2,431 to 4,009 s each on 4 vCPUs (AMD EPYC).", "r²SCAN relaxation of the glass in our DFT code, 6 runs (117 atoms): 171 to 417 s each on 16 vCPUs (AMD EPYC).", "levels of the glass in our DFT code, once with HSE06 and twice with dielectric-dependent PBE0, 6 runs (117 atoms): 434 to 1,098 s each on 16 vCPUs (AMD EPYC, Intel Xeon).", "melt and quench of the film with PET-MAD, 16 runs (142 atoms): 2,211 to 3,028 s each on 4 vCPUs (AMD EPYC).", "relaxation of the sheet on the film with PET-MAD and D3, 16 runs (178 atoms): 366 to 1,260 s each on 4 vCPUs (AMD EPYC, Intel Xeon).", "r²SCAN+rVV10 relaxation of the stack in our DFT code, 16 runs (178 atoms): 61 to 103 s each on 16 vCPUs (AMD EPYC, Intel Xeon)."]}